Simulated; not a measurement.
{"formula": "Cu6Au5Zn", "space_group": "Immm", "property": "electric field gradients and quadrupole couplings", "method": {"name": "r²SCAN", "program": "dft", "known_error": "In our tests on 74 crystals, 83 quadrupole couplings of various elements lay typically 10% from the measured ones, and within 25% four times in five, though small ones can be far off."}, "notes": ["Spin–orbit coupling is left out, which can move the gradients at and beside Au. In our tests it moved some heavy elements' by next to nothing, and Bi's in Bi₂Se₃ by over half."], "caution": "Some of these results are doubtful; see the notes after them.", "values": {"sites": null}, "structure": {"cell": {"a": 3.96, "b": 7.229, "c": 11.945}, "sites": [["Cu", "4g", 0, 0.2485, 0], ["Cu", "8l", 0, 0.2495, 0.335], ["Au", "2b", 0, 0.5, 0.5], ["Au", "4i", 0, 0, 0.1698], ["Au", "4j", 0.5, 0, 0.342], ["Zn", "2c", 0.5, 0.5, 0]], "relaxed_in": "r²SCAN", "starting_structure": "a calculated one from the Alexandria database"}, "ground_state": {"method": "r²SCAN", "program": "dft", "energy_above_hull_meV_per_atom": 15, "magnetic_order": "none"}, "notes_on_the_results": {"notes": ["The gradients are for atoms at rest. Vzz is the tensor's principal value of largest size, in 10²¹ V/m², and η its asymmetry. C_Q is the size of eQVzz/h, for ¹⁹⁷Au, which has spin 3/2 and Q = +547 mb (Stone, IAEA, INDC(NDS)-0833, 2021). A site's number counts its element's sites in the structure's order. None is given as a value, since a gradient at Au didn't settle.", "At Au1, Vzz = +5.22 along b and η = 0.59, so ¹⁹⁷Au has C_Q = 69.0 MHz and its NQR line at 36.5 MHz. A coarser mesh of k-points changes it by 8%.", "At Au2, Vzz = +5.35 along b and η = 0.44, so ¹⁹⁷Au has C_Q = 70.8 MHz and its NQR line at 36.5 MHz. A coarser mesh of k-points changes it by 6%.", "The gradient at Au3 didn't settle, since its Vzz of about +1.85 changes by 0.55 on a coarser mesh of k-points.", "By Löwdin's projections, Au1's d orbitals hold 9.76 electrons, and dxy + dx²−y² − (dxz + dyz)/2 − dz² is −0.01, with z along the axis of Vzz; Au2's d orbitals hold 9.76 electrons, and dxy + dx²−y² − (dxz + dyz)/2 − dz² is −0.01, with z along the axis of Vzz. These counts move charge from anions to cations, so they compare only between sites with like neighbours, and to about 0.03 electron. A positive imbalance makes Vzz more positive, but uneven p orbitals, which aren't counted, often outweigh it.", "Vzz at other sites: Cu1 +1.53, Cu2 +1.58, Zn +2.20.", "At another element's site that isn't called unsure, a coarser mesh of k-points may change the gradient by up to a quarter, or by 0.04 × 10²¹ V/m² where it is small."]}, "run_times": {"this_property": ["r²SCAN single point with electric field gradients, 2 runs (12 atoms, 800 eV cutoff): 39 s (540 k-points) and 72 s (1,080 k-points) on 16 vCPUs (Intel Xeon).", "r²SCAN single point (12 atoms, 540 k-points): 16 s on 16 vCPUs (AMD EPYC).", "Together these used 34 vCPU-minutes."]}}